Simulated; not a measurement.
{"formula": "Nd3Ga5O12", "space_group": "Ia-3d", "property": "relaxed structure and formation energy", "method": {"name": "r²SCAN", "program": "our DFT code", "known_error": "On compounds of trivalent lanthanides with 4f in the core in our tests, it missed measured volumes by 1.5% and five formation enthalpies by 0.1 eV per atom on average. Its competing phases and elements may have used any of our builds. Put on one zero, their energies agreed within 0.13 meV per atom in nine of ten, but about one magnetic run in fifty ended in another state."}, "notes": ["A learned potential took the relaxation's first steps, and DFT finished it. No distortion of lower symmetry was looked for, except any that an order of spins or orbitals brings, so the crystal may be unstable against one.", "The hull is built from a list of measured and predicted phases of these elements, in the same method. Most of those were relaxed by a learned potential and then loosely by DFT, which in a few left the potential's cell as it was.", "A label such as Ga1 counts that element's sites, in the structure's order.", "The formation energy is relative to double hcp Nd, α-Ga and O₂ molecules.", "Our list of phases has no other structure of this formula, so none was compared.", "Nd is calculated as trivalent, with its 4f electrons held in the core, so their moment and levels are left out. Its PAW file is pslibrary's, regenerated with an added f projector that was set by agreement with VASP.", "Holding 4f in the core leaves false steps in formation energy from one lanthanide to the next. In our tests against measurement, and relative to La₂O₃, the sesquioxides in plain r²SCAN are bound too weakly by 0.4 eV for each Pr, 0.25 for Nd and 0.1 for Sm, and too strongly by up to 0.1 for Tb to Er and 0.2 for Tm. Gd's and Lu's, with 4f in the valence, are 0.15 and 0.2 too weak on that scale. The steps are smaller in alloys. The energy above the hull mostly cancels these steps. A frozen 4f shell overstates the lanthanides' contraction. In our r²SCAN tests against measured cells, insulators' volumes were typically 2% too large with Pr or Nd and 1 to 2% too small with Dy to Tm, against 0.5% too large with Y, La or Lu.", "The gap in r²SCAN is usually too narrow, but the 4f levels that are left out, above all Pr's and Tb's, can really lie inside a wide gap, and make the real one narrower still."], "structure": {"cell": {"a": 12.53}, "sites": [["Nd", "24c", 0.125, 0, 0.25], ["Ga", "16a", 0, 0, 0], ["Ga", "24d", 0.375, 0, 0.25], ["O", "96h", 0.0304, 0.0519, 0.6483]], "relaxed_in": "r²SCAN", "before_relaxation": {"source": "a calculated one from the Materials Project", "space_group": "Ia-3d", "cell": {"a": 12.657}, "sites": [["Nd", "24c", 0.125, 0, 0.25], ["Ga", "16a", 0, 0, 0], ["Ga", "24d", 0.375, 0, 0.25], ["O", "96h", 0.0295, 0.0525, 0.649]]}}, "values": {"formation_energy_eV_per_atom": -2.744, "energy_above_hull_meV_per_atom": 0, "band_gap_eV": 3.88, "gap_is_direct": true, "least_direct_gap_eV": 3.88, "density_g_per_cm3": 6.57, "volume_Å3_per_atom": 12.29, "magnetic_order_without_4f_moments": "none", "dimensions_of_bonding": 3, "is_polar": false, "nearest_neighbours_Å": {"Ga–O": 1.86, "Nd–O": 2.42}, "neighbours": {"Nd": "8 O (4 at 2.42 and 4 at 2.53 Å)", "Ga1": "6 O at 2.01 Å [GaO₆ octahedron, angles 86 to 94°]", "Ga2": "4 O at 1.86 Å [GaO₄ tetrahedron, angles 101 to 114°]", "O": "2 Ga at 1.86 and 2.01 Å (130° apart) and 2 Nd at 2.42 and 2.53 Å"}, "shortest_distances_of_other_pairs_Å": {"Nd–Ga": 3.13, "Ga–Ga": 3.5, "Nd–Nd": 3.84}, "lowest_mixture_of_other_formulas": [{"formula": "NdGaO3", "space_group": "Pnma", "share_of_atoms": 0.75, "formation_energy_eV_per_atom": -2.927, "structure_is_from": "the Materials Project"}, {"formula": "Ga2O3", "space_group": "C2/m", "share_of_atoms": 0.25, "formation_energy_eV_per_atom": -2.087, "structure_is_from": "the Materials Project"}], "energy_above_that_mixture_meV_per_atom": -26}, "measured": ["The measured hardness is 12.7 GPa, a Vickers hardness, corrected for its variation with load, by microindentation, on the (111) face of a single crystal (Sirdeshmukh et al., Bulletin of Materials Science, 2001).", "The measured thermal conductivity of the lattice is 7.62 W/(m K), at 298 K, by laser flash, on a single crystal (Hofmeister, 2006).", "The measured refractive index is 1.985, for white light, by immersion in oils, on a powder (Swanson et al., NBS Monograph 25, Section 1, 1962).", "Measured: density 6.614 g/cm³ (garnet, cubic, 293 K, X-ray)."], "notes_on_the_results": {"notes": ["Through its 8 O, Nd shares edges with 4 Nd and 6 Ga, and corners with 4 Ga. Through its 6 O, Ga1 shares edges with 6 Nd, and corners with 6 Ga (Ga–O–Ga 130°). Through its 4 O, Ga2 shares edges with 2 Nd, and corners with 4 Nd and 4 Ga (Ga–O–Ga 130°).", "The relaxed crystal is itself among the listed phases, one from the Materials Project, and the Materials Project or the COD lists a sample in its space group.", "No moments survive from a start with parallel spins.", "The band gap is direct, at Γ."]}, "run_times": {"relaxation_and_ground_state": ["The learned potential PET-OMat, first guess at the structure, which DFT may not use (80 atoms): 9 s on 4 vCPUs (AMD EPYC).", "Our DFT code, r²SCAN single point, 2 runs (80 atoms): 16 s (3×3×3 k-mesh, spin-polarised) and 17 s (4×4×4 k-mesh) on 16 vCPUs (AMD EPYC).", "Our DFT code, r²SCAN relaxation (80 atoms, 3×3×3 k-mesh, 4 steps): 13 s on 16 vCPUs (AMD EPYC).", "Our DFT code, r²SCAN single point with band energies, 2 runs (80 atoms, 3×3×3 k-mesh): 20 s (bands at 2 k-points) and 21 s (bands at 8 k-points) on 16 vCPUs (Intel Xeon).", "Together these used 24 vCPU-minutes."]}}